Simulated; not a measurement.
{"formula": "Ca2IrCuGa", "space_group": "Imm2", "property": "relaxed structure and formation energy", "method": {"name": "r²SCAN", "program": "dft", "known_error": "On alloys and other crystals with few anions or none in our tests, it missed measured formation enthalpies by 0.05 eV per atom and volumes by 1.5% on average. Its competing phases and elements may have used any of our builds. Put on one zero, their energies agreed within 0.13 meV per atom in nine of ten, but about one magnetic run in fifty ended in another state."}, "notes": ["A learned potential took the relaxation's first steps, and DFT finished it. No distortion of lower symmetry was looked for, except any that an order of spins or orbitals brings, so the crystal may be unstable against one.", "The values with spin–orbit coupling rest on a further run, with no atom moved. All the others leave it out.", "The hull is built from a list of measured and predicted phases of these elements, in the same method. Most of those were relaxed by a learned potential and then loosely by DFT, which in a few left the potential's cell as it was.", "In our tests the cohesive energies of 22 transition metals missed by 0.4 eV per atom on average, and a compound carries its elements' errors in proportion.", "The states at the Fermi level are averaged over about 0.1 eV.", "The formation energy is relative to fcc Ca, fcc Ir, fcc Cu and α-Ga.", "Our list of phases has no other structure of this formula, so none was compared."], "values": {"formation_energy_eV_per_atom": -0.487, "energy_above_hull_meV_per_atom": 0, "cohesive_energy_eV_per_atom": 4.09, "band_gap_eV": 0.0, "states_at_fermi_level_per_eV_per_atom": 0.44, "unenhanced_sommerfeld_coefficient_mJ_per_K2_per_mol_of_atoms": 1.03, "density_g_per_cm3": 6.59, "volume_Å3_per_atom": 20.45, "magnetic_order": "none", "formation_energy_with_spin_orbit_eV_per_atom": -0.479, "band_gap_with_spin_orbit_eV": 0.0, "states_at_fermi_level_with_spin_orbit_per_eV_per_atom": 0.42, "dimensions_of_bonding": 3, "is_polar": true, "nearest_neighbours_Å": {"Ir–Ga": 2.47, "Cu–Ga": 2.55, "Ca–Cu": 3.03}, "neighbours": {"Ca": "3 Cu (2 at 3.03 and 1 at 3.08 Å), 3 Ir (2 at 3.04 and 1 at 3.08 Å), 4 Ga (1 at 3.17, 1 at 3.28 and 2 at 3.46 Å) and 5 Ca (1 at 3.51 and 4 at 3.56 Å)", "Ir": "2 Ga at 2.47 Å, 2 Cu at 2.64 and 2.77 Å and 6 Ca (4 at 3.04 and 2 at 3.08 Å)", "Cu": "2 Ga at 2.55 Å, 2 Ir at 2.64 and 2.77 Å and 6 Ca (4 at 3.03 and 2 at 3.08 Å)", "Ga": "2 Ir at 2.47 Å, 2 Cu at 2.55 Å and 8 Ca (2 at 3.17, 2 at 3.28 and 4 at 3.46 Å) [icosahedron]"}, "lowest_mixture_of_other_formulas": [{"formula": "Ca3Ir2Ga2", "space_group": "Pbcm", "share_of_atoms": 0.56, "formation_energy_eV_per_atom": -0.649, "structure_is_from": "Alexandria"}, {"formula": "Ca2IrCu3", "space_group": "R-3m", "share_of_atoms": 0.24, "formation_energy_eV_per_atom": -0.268, "structure_is_from": "Alexandria"}, {"formula": "Ca2Cu2Ga", "space_group": "Immm", "share_of_atoms": 0.2, "formation_energy_eV_per_atom": -0.297, "structure_is_from": "the Materials Project"}], "energy_above_that_mixture_meV_per_atom": 0}, "structure": {"cell": {"a": 4.197, "b": 9.019, "c": 5.404}, "sites": [["Ca", "4d", 0, 0.3053, 0], ["Ir", "2a", 0, 0, 0.2544], ["Cu", "2a", 0, 0, 0.7426], ["Ga", "2b", 0, 0.5, 0.5118]], "relaxed_in": "r²SCAN", "before_relaxation": {"source": "a calculated one from the Open Quantum Materials Database", "space_group": "Imm2", "cell": {"a": 4.236, "b": 9.007, "c": 5.462}, "sites": [["Ca", "4d", 0, 0.3045, 0], ["Ir", "2a", 0, 0, 0.2556], ["Cu", "2a", 0, 0, 0.742], ["Ga", "2b", 0, 0.5, 0.5111]]}}, "notes_on_the_results": {"notes": ["The relaxed crystal is itself among the listed phases, one from OQMD.", "No lower state came from starting with parallel or opposed spins."]}, "run_times": {"relaxation_and_ground_state": ["The learned potential PET-MAD, first guess at the structure, which DFT may not use (5 atoms): 10 s on 4 vCPUs (AMD EPYC).", "r²SCAN single point, 10 runs: from 9 s (5 atoms, 432 k-points, light settings) to 31 s (10 atoms, 150 k-points, spin-polarised, light settings) on 4 vCPUs (AMD EPYC), summing to 2.5 min.", "r²SCAN single point, 3 runs (10 atoms, spin-polarised, light settings): from 16 s (240 k-points) to 25 s (216 k-points) on 16 vCPUs (AMD EPYC), summing to 60 s.", "r²SCAN relaxation (5 atoms, 432 k-points, 5 steps): 23 s on 4 vCPUs (AMD EPYC).", "r²SCAN relaxation (5 atoms, 864 k-points, 4 steps): 11 s on 16 vCPUs (AMD EPYC).", "r²SCAN single point with band energies (5 atoms, 480 k-points, bands at 313 k-points): 28 s on 4 vCPUs (AMD EPYC).", "r²SCAN single point with density of states (5 atoms, 245 k-points, 1,960-point k-mesh for the density of states): 23 s on 4 vCPUs (AMD EPYC).", "r²SCAN+SOC single point with density of states (5 atoms, 245 k-points, 1,960-point k-mesh for the density of states): 26 s on 16 vCPUs (AMD EPYC).", "Together these used 41 vCPU-minutes."]}}